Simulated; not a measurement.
{"fragment": "CH3N(C)CH", "formula": "C3H4N", "face": "W(110)", "about": "Part of a network of reactions for the thermal atomic layer deposition of W on itself. The slab was cut from the crystal at rev-vdW-DF2's lattice (a = 3.172 Å), and is 6.7 Å thick, with its lowest 50% of atoms held. In rev-vdW-DF2's tests of this slab with Cl, CO and an adatom, a finer k-mesh than the energies' moved an energy of adsorption by up to 0.04 eV (2.1%), a wider cell (where the site was the same) by 0.010 eV (0.5%), and more held layers by 0.02 eV (0.8%), where the percentages are of those energies' mean size.", "method": "Plane-wave PAW DFT. rev-vdW-DF2 made the structures and vibrations, from starts that learned potentials proposed, and r²SCAN+rVV10, optB88-vdW and RPBE are single points on those structures. optB88-vdW is close kin to rev-vdW-DF2, so their agreement shows little, and RPBE has no dispersion, so it binds large fragments too weakly. A star marks what is adsorbed. Each fragment is alone in its cell on a clean face, where a film that grows is crowded and rough. Energies are electronic, with no zero-point energy unless they say so. The slab is W64, with its lowest 32 atoms held, in a cell of 1.14 nm² by 25 Å, with a dipole correction. Its k-mesh is 3×3 for structures and 3×3 for energies, which are extrapolated from a Gaussian smearing of 0.2 eV. Each energy had a search for lower electronic states. rev-vdW-DF2's also tested for a magnet, and the other methods have spin only where it found one. Free molecules and solids were relaxed in rev-vdW-DF2 too, in cells and meshes of their own, and each method has one cutoff for them and the slab. Atoms count as bonded within 1.22 times the sum of their covalent radii plus 0.1 Å, and hollows of different stacking aren't told apart. Wavenumbers are with the slab held still, so by the reduced mass the stretch of a bond to one of its atoms is too low, by up to about half where that atom is much the lighter.", "search": "The learned potential PET-MAD relaxed 112 starts, which were made by docking it at random sites. It then tried 64 changes to the lowest. Another learned potential relaxed 144 more starts. DFT relaxed 2 of the proposed structures.", "known_errors": ["Against 9 binding energies of H, O and small molecules on Ru, Rh and Ir, derived from measurements, the mean absolute error was 0.33 eV (29% of the mean size) in rev-vdW-DF2, 0.49 (43%) in r²SCAN+rVV10, 0.33 (29%) in optB88-vdW and 0.29 (25%) in RPBE. In rev-vdW-DF2, all of them were too strong. RPBE's error is mostly that of NH₃ and two alkanes, which it binds too weakly or not at all. In rev-vdW-DF2, 7 differences between them of over 0.2 eV (0.61 on average) were 25% off, and 100% had the right sign. So rev-vdW-DF2 missed our pass mark (0.2 eV and 25%, with differences under 50% off and 85% right in sign). Trends between faces are barely tested. No measured case had a halogen, a precursor or a large ligand, or was on Mo or a compound.", "A random 75 early fragments were searched again, about three times as hard and from another seed. In rev-vdW-DF2 that found a state over 0.1 eV lower (3% of a mean formation energy) in 6 of them, by at most 0.8 eV. The larger ones among them had had about 50 to 65 starts on PET-MAD, where later ones have 112."], "first_starts_that_became_something_else_on_PET-MAD": {"CH3N(C)C* + H*": 1, "CH3NC* + CH*": 1}, "formation_energy_eV": {"reaction": "3 CH4(g) + NH3(g) → CH3N(C)CH* + 5.5 H2(g)", "rev-vdW-DF2": 2.3, "r²SCAN+rVV10": 2.55, "optB88-vdW": 2.38, "RPBE": 3.73, "range": "1.43 eV, 52% of their mean size (0.25 eV without RPBE)", "signs": "agree"}, "in_rev-vdW-DF2": {"bonded": "C to 3 W; N to 1 W; C to 2 W", "bonds_to_the_slab_Å": {"C1–W(s)": [2.08, 2.09, 2.24], "N2–W(s)": [2.22], "C3–W(s)": [2.13, 2.33]}, "own_bonds_Å": {"C1–N2": 1.42, "N2–C3": 1.42, "C3–H4": 1.1, "N2–C5": 1.47, "C5–H6": 1.1, "C5–H7": 1.1, "C5–H8": 1.1}, "bader_charge_e": -1.37, "bader_charges_e": {"C1": -0.52, "N2": -1.11, "C3": -0.2, "H4": 0.03, "C5": 0.31, "H6": 0.04, "H7": 0.05, "H8": 0.04}, "work_function_eV": {"clean": 5.02, "with_it": 4.4}, "d_band_centre_of_the_bonded_atoms_when_clean_eV": 0.0, "largest_move_of_a_slab_atom_Å": 0.13, "wavenumbers_cm-1": "125 167 193 231 320 373 403 489 590 645 748 857 1007 1085 1109 1181 1277 1389 1425 1433 2943 2968 3023 3053", "poses_and_their_eV_above_it_on_the_structures_mesh": [["C to 3 W; N to 1 W; C to 2 W", 0.0], ["C to 3 W (×2); N to 1 W", 0.33]], "structure_Å": "C1 0.00 0.00 1.34; N2 0.05 -1.18 2.12; C3 1.07 -2.11 1.77; H4 1.11 -2.94 2.49; C5 -0.81 -1.37 3.30; H6 -0.28 -1.00 4.19; H7 -1.73 -0.79 3.15; H8 -1.05 -2.43 3.41; W(s) -0.45 -1.77 0.04; W(s) -1.41 0.89 0.08; W(s) 1.40 0.82 0.05; W(s) 2.37 -1.80 0.11"}, "run_times": ["a search for a fragment's poses with the learned potential PET-MAD (72 atoms): 624 s on 16 vCPUs (Intel Xeon).", "relaxations with a learned potential, and not DFT (72 atoms): 14 s on one shared H100.", "rev-vdW-DF2 relaxation of a slab, 3 runs (64 to 72 atoms): 78 to 385 s each on 16 vCPUs (Intel Xeon).", "rev-vdW-DF2 single point on a slab, with a search for lower electronic states, 3 runs (64 to 72 atoms): 122 to 429 s each on 16 vCPUs (AMD EPYC, Intel Xeon).", "r²SCAN+rVV10 single point on a slab, with a search for lower electronic states, 2 runs (64 to 72 atoms): 151 to 515 s each on 16 vCPUs (AMD EPYC, Intel Xeon).", "optB88-vdW single point on a slab, with a search for lower electronic states, 2 runs (64 to 72 atoms): 45 s each on 16 vCPUs (AMD EPYC).", "RPBE single point on a slab, with a search for lower electronic states, 2 runs (64 to 72 atoms): 29 to 66 s each on 16 vCPUs (AMD EPYC, Intel Xeon).", "rev-vdW-DF2 force constants of an adsorbate by finite differences in the DFT code, 2 runs (72 atoms): 1,385 to 3,497 s each on 16 vCPUs (Intel Xeon)."]}